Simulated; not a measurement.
{"formula": "BaCuB2O5", "space_group": "C2", "property": "relaxed structure and ground state", "method": {"name": "LDA", "program": "dft", "in_general": "The crystal is relaxed with density functional theory in a plane-wave PAW code, using LDA, the local density approximation, with spin. DFT starts from a learned potential's guess (PET-MAD or PET-OMat) where that lies near the starting structure, and from the starting structure too where the guess goes far. A few collinear magnetic orders are tried wherever a moment survives, and the relaxation keeps the starting symmetry unless such an order lowers it. All this is at 0 K, for perfectly ordered crystals, without zero-point energy, spin–orbit coupling, a Hubbard U or long-range dispersion forces.", "caveats": ["Its PAW files were made for PBE, and in tests two programs' LDA formation energies typically differed by 0.01 eV per atom, and by 0.02 in oxides."]}, "values": {"volume_Å3_per_atom": 12.41, "density_g_per_cm3": 4.5, "formation_energy_eV_per_atom": -2.448, "band_gap_eV": 0.56, "least_direct_gap_eV": 0.78, "magnetic_order": "antiferromagnetic", "net_spin_moment_μB_per_formula_unit": 0.0, "largest_atomic_spin_moment_μB": 0.57}, "structure": {"cell": {"a": 6.361, "b": 9.006, "c": 3.924, "beta": 96.6}, "sites": [["Ba", "2a", 0, 0, 0], ["Cu", "2b", 0, 0.589, 0.5], ["B", "4c", 0.1801, 0.3029, 0.402], ["O", "2b", 0, 0.2314, 0.5], ["O", "4c", 0.1846, 0.7236, 0.7654], ["O", "4c", 0.2169, 0.4487, 0.469]], "relaxed_in": "LDA", "starting_structure": "a measured one from the Crystallography Open Database", "before_relaxation": {"space_group": "C2", "cell": {"a": 6.485, "b": 9.165, "c": 3.971, "beta": 96.14}, "sites": [["Ba", "2a", 0, 0, 0], ["Cu", "2b", 0, 0.5898, 0.5], ["B", "4c", 0.1792, 0.3087, 0.4], ["O", "2b", 0, 0.238, 0.5], ["O", "4c", 0.1868, 0.7279, 0.757], ["O", "4c", 0.2137, 0.4529, 0.465]]}}, "measured": ["Measured at an unlisted temperature: a = 6.485 Å, b = 9.165 Å, c = 3.971 Å and β = 96.14° (Smith and Keszler, Journal of Solid State Chemistry, 1997; COD 1510883). The relaxed volume is 4.8% smaller. In the measured cell, the relaxed fractional coordinates put every atom within 0.04 Å of its measured place."], "notes_on_the_results": {"notes": ["Relaxed BaCuB₂O₅: space group C2, 9 atoms in the primitive cell, 12.41 Å³ per atom, 4.50 g/cm³", "Neighbours: Ba has 10 O at 2.63 to 2.94 Å. Cu has 4 O (2 at 1.88 and 2 at 1.91 Å) [CuO₄, with angles of 93, 96, 101 and 143°]. B has 3 O (2 at 1.35 and 1 at 1.41 Å). O1 has 2 B at 1.41 Å (125° apart) and 2 Ba at 2.86 Å. O2 has 1 B at 1.35 Å, 1 Cu at 1.91 Å (B–O–Cu 117°) and 2 Ba at 2.92 and 2.94 Å. O3 has 1 B at 1.35 Å, 1 Cu at 1.88 Å (B–O–Cu 123°) and 2 Ba at 2.63 and 2.76 Å. The shortest Ba–B distance is 3.24 Å, Ba–Cu 3.63 Å, Ba–Ba 3.92 Å and Cu–Cu 3.92 Å.", "Formation energy: −2.448 eV per atom, from bcc Ba (space group Im-3m), fcc Cu (space group Fm-3m), α-rhombohedral B (space group R-3m) and O₂ molecules.", "Magnetism: antiferromagnetic, with no net moment. Spins are opposed in all of the Cu–Cu pairs at 3.92 Å and in none at 5.51 Å. The spins form alternating (001) layers, 3.9 Å apart. The moments within atomic spheres, whose radii are about 0.4 of each atom's shortest bond and so grow with it, are Cu ±0.57, O2 ±0.06, O3 ±0.07 μB.", "This is the lowest state found from nine collinear starts. On the structure relaxed from parallel spins, rougher runs with fewer k-points give the states these energies in meV per Cu, by the share of Cu–Cu pairs that are opposed: this order (all at 3.92 Å and none at 5.51 Å), −1.4; parallel, 0; all at 3.92 Å and half at 5.51 Å, +1.4; none at 3.92 Å and half at 5.51 Å, +2.0. With the full k-points, and relaxed only where that promised a gain, this state lies 1.4 meV per Cu below parallel spins. Relaxing this order promised next to no gain, so its structure is the one to which the parallel start relaxed. The list leaves out further states, from +2.0 up.", "Band gap (LDA): 0.56 eV, indirect. The least direct gap is 0.78 eV. That is in the zone of the magnetic cell, which is twice as large as the crystal's primitive cell and folds its bands."]}, "run_times": {"this_calculation": ["LDA single point, 13 runs: from 6 s (9 atoms, 120 k-points, light settings) to 76 s (18 atoms, 64 k-points, spin-polarised, light settings) on 4 vCPUs (Intel Xeon), summing to 8.6 min.", "LDA single point, 3 runs (spin-polarised): from 11 s (18 atoms, 160 k-points) to 26 s (36 atoms, 32 k-points, light settings) on 16 vCPUs, summing to 61 s.", "LDA relaxation (9 atoms, 160 k-points, spin-polarised, 8 steps): 30 s on 16 vCPUs (AMD EPYC).", "LDA single point with band energies, 2 runs (18 atoms, 160 k-points, spin-polarised): 27 s (bands at 158 k-points) and 36 s (bands at 38 k-points) on 16 vCPUs.", "Together these used 75 vCPU-minutes."]}}